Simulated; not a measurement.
{"formula": "NaBa4Sb3O12", "space_group": "Im-3m", "property": "point defect", "of": {"defect": "O vacancy", "site": ["O", "12d", 0.25, 0, 0.5]}, "method": {"name": "r²SCAN supercell at one k-point, searched from several starting structures in PBEsol, corrected for its size, and set against HSE06's band edges", "program": "VASP 6.6.1, with our DFT code for the band edges and the permittivity, and pydefect 0.10.1 for the correction", "known_error": "Seven anion vacancies' levels were 0.6 eV from measured ones on average; formation energies were 0.5 eV off for Schottky and Frenkel pairs, nearly all in halides, and a like calculation of neutral oxygen vacancies was 0.8 eV off."}, "notes": ["The remaining notes are on the crystal's structure and ground state.", "The gap in r²SCAN is typically 20 to 30% too narrow, by our tests."], "caution": "Some of these results are doubtful; see the notes after them.", "values": {"host_band_gap_eV": 3.58, "stable_charges": null, "transition_levels": [{"charges": "+2/+1", "above_valence_band_eV": null, "below_conduction_band_eV": null}], "formation_energy_with_fermi_level_at_valence_band_top_eV": {"+2": -3.63, "+1": null}, "formation_energy_with_fermi_level_in_mid_gap_eV": -0.05, "growth_for_these_energies": {"favours_the_defect": "most", "chemical_potentials_from_elements_at_0_K_eV": {"O": -2.65}, "in_equilibrium_with": ["solid NaBa₃SbO₆ from the Materials Project", "solid Ba₂Sb₂O₅ from the Materials Project", "solid Na₃SbO₄ from the Materials Project"]}, "opposite_growth": {"chemical_potentials_from_elements_at_0_K_eV": {"O": -1.1}, "in_equilibrium_with": ["O₂ gas at 1000 K and 1 bar"], "adds_to_formation_energy_eV": 1.55}}, "structure": {"cell": {"a": 8.3}, "sites": [["Na", "2a", 0, 0, 0], ["Ba", "8c", 0.25, 0.25, 0.25], ["Sb", "6b", 0, 0.5, 0.5], ["O", "12d", 0.25, 0, 0.5], ["O", "12e", 0.2724, 0, 0]], "relaxed_in": "r²SCAN", "starting_structure": "a measured one from the Crystallography Open Database"}, "ground_state": {"method": "r²SCAN", "program": "our DFT code", "energy_above_hull_meV_per_atom": 0, "magnetic_order": "none"}, "notes_on_the_results": {"notes": ["Charges from +2 to −2 were calculated, in a supercell of 80 atoms whose images lie 11.7 Å apart. There, at one mean-value k-point, away from Γ, VASP relaxed 13 defect structures with PBEsol, and then, with r²SCAN, the best at each charge that the defect held. A relaxation stops, often at its first step in the second functional, once it is predicted to gain under 4 meV more in the first or 8 meV in the second, and that gain is counted. One that runs out of steps may have up to 50 meV left. The size correction (after Kumagai and Oba) uses a static permittivity of 23. Of two sites it is on the one that is lowest at a charge of +2, by 0.01 eV in PBEsol. Its other charges were started only there, and on another site its levels may differ.", "Aligned by the mean electrostatic potential, HSE06's valence-band top lies 0.83 eV below r²SCAN's, and its conduction-band bottom 0.29 eV above r²SCAN's, whose gap is 2.46 eV with the supercell's settings. These values leave out spin–orbit coupling, which hardly changes the ground state's gap. Unless it is said below, a deep level stays put while those edges move, so its depth changes by that edge's shift.", "The level (+2/+1) isn't settled: at a charge of +1, the search for a trapped electron found only one that has at most a quarter of its orbital on any one atom, and whose depth this method can't give. Such a carrier can still be a small polaron that one atom shares with its neighbours. By r²SCAN or r²SCAN+rVV10, with the self-interaction taken out, most that we examined had over two thirds of their orbital on seven atoms. Whatever that state's energy, the charges +2 and 0 cross 2.78 eV above the valence-band top and 0.80 eV below the conduction-band bottom.", "At a charge of +2, its 2 nearest Sb (at first 2.08 Å away) move about 0.15 Å outwards. At a charge of 0, its 2 nearest Sb (at first 2.08 Å away) move about 0.05 Å inwards. At a charge of −1, with one unpaired electron and 76% of the atoms' spin on two Sb and four O, its 2 nearest Sb (at first 2.08 Å away) move about 0.1 Å inwards.", "These further numbers aren't settled. A state at a charge of +1 isn't counted, since a carrier might trap itself more deeply. If it is counted, then by r²SCAN's own states, at +2, +1, 0, −1 and −2, the metastable (+2/+1) lies 0.74 eV below the conduction-band bottom. At a charge of +1 the search for a trapped electron found one that is bound by 1.13 eV, but only 24% of it lies on its leading atom. The distortion that traps the electron costs 1.41 eV, so that its light would peak at 1.04 eV.", "Whether a charge more negative than +1 is stable isn't known, since that turns on an energy that this method can't give.", "These numbers aren't settled, and are only for information. The charges that came out stable are +2, 0 and −1. With the Fermi level at the valence-band top, the formation energy came out at −0.09 eV or less at a charge of +1, 1.93 eV at 0, 5.38 eV at −1 and 9.04 eV at −2. A bound isn't a run's energy, but that of the next charge with a weakly bound carrier added. Counted from the valence-band top, the runs put the level (+2/0) at 2.78 eV and the level (0/−1) at 3.44 eV.", "O₂ is taken as no richer than at 1000 K and 1 bar, and all else is at 0 K. With the Fermi level less than 1.82 eV above the valence-band top its energy is below zero, so it would form until it had pushed the Fermi level back.", "HSE06 often makes so wide a gap too narrow, by a few tenths of an eV or, in the widest, by over 2 eV, so levels may lie further from one edge or both than is given, and one just inside the true gap may be missed. The edges' error also passes into the formation energies of charged states, and of those with a shallow or localised carrier."]}, "run_times": {"this_property": ["Our DFT code, r²SCAN single point (20 atoms, 32 k-points): 13 s on 4 vCPUs (Intel Xeon).", "Our DFT code, HSE06 single point (20 atoms, 32 k-points): 36 s on 16 vCPUs (Intel Xeon).", "Our DFT code, r²SCAN single point with band energies (20 atoms, 4×4×4 k-mesh, bands at 4 k-points): 13 s on 4 vCPUs (Intel Xeon).", "Our DFT code, r²SCAN DFPT Γ-point phonons, permittivity and Born charges with their ground state (20 atoms, 4×4×4 k-mesh, further k-points of its own for the field's response): 60 s on 16 vCPUs (Intel Xeon).", "pydefect, finite-size charge corrections, 17 runs: 1 to 3 s each on 4 vCPUs, summing to 40 s.", "Its runs, timed or not, include those on the perfect crystal, and any on an element, but not those behind its hull of competing phases."]}}